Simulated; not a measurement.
{"formula": "Ca2LaPd9", "space_group": "R-3m", "property": "plasma frequency and Fermi velocity", "method": {"name": "r²SCAN", "program": "The DFT code and BoltzTraP2 26.3.1", "known_error": "In our tests on 28 metals, its plasma frequencies missed the measured ones by 13% in the median and were mostly too high, most of all in the magnets Fe and FeSn, at 1.7 and 2.6 times the measured."}, "notes": ["BoltzTraP2 interpolated the bands from 663 irreducible k-points. The sums over the Fermi surface are at 300 K, without spin–orbit coupling. The plasma frequency is Drude's, unscreened. All electrons are taken to have one mean free path λ, which isn't calculated. Correlations that make electrons heavier are left out."], "values": {"plasma_frequency_eV": 2.85, "rms_fermi_velocity_1e5_m_per_s": 3.12, "resistivity_times_mean_free_path_1e-16_ohm_m2": 21.2, "lowest_plasma_frequency_eV": 2.17, "highest_plasma_frequency_eV": 3.14, "resistivity_times_mean_free_path_along_best_axis_1e-16_ohm_m2": 18.5, "resistivity_times_mean_free_path_along_worst_axis_1e-16_ohm_m2": 29.9}, "structure": {"cell": {"a": 5.361, "c": 26.826}, "sites": [["Ca", "6c", 0, 0, 0.1415], ["La", "3a", 0, 0, 0], ["Pd", "3b", 0, 0, 0.5], ["Pd", "6c", 0, 0, 0.3329], ["Pd", "18h", 0.1658, 0.8342, 0.2486]], "relaxed_in": "r²SCAN", "starting_structure": "a calculated one from the Alexandria database"}, "ground_state": {"method": "r²SCAN", "program": "dft", "energy_above_hull_meV_per_atom": 0, "magnetic_order": "none"}, "notes_on_the_results": {"notes": ["The plasma frequency is 3.14 eV in the ab plane and 2.17 along c, with a root mean square of 2.85. On their own k-mesh, these sums have 0.59 states per eV and atom at the Fermi level.", "The resistivity times λ is 18.5 × 10⁻¹⁶ Ω m² in the ab plane and 29.9 along c, with a harmonic mean of 21.2."]}, "run_times": {"this_property": ["r²SCAN single point with band energies (12 atoms, 242 k-points, bands at 48 k-points): 26 s on 4 vCPUs (AMD EPYC).", "r²SCAN single point with band energies, 6 runs (12 atoms, 242 k-points): from 13 s (bands at 98 k-points) to 48 s (bands at 663 k-points) on 16 vCPUs (AMD EPYC), summing to 3.0 min.", "BoltzTraP2, band interpolation and Boltzmann transport, 4 runs (12 atoms): from 4 s (7 bands, 48 irreducible k-points) to 7 s (8 bands, 663 irreducible k-points) on 4 vCPUs (AMD EPYC), summing to 22 s.", "Together these used 52 vCPU-minutes."]}}